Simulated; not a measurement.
{"formula": "C6H4N6", "space_group": "P2_1/c", "property": "effective masses", "method": {"name": "r²SCAN+rVV10 without spin–orbit coupling or phonons, as the bare bands' conductivity masses, averaged over each edge's carriers at 300 K", "program": "The DFT code and BoltzTraP2 26.3.1"}, "notes": ["A carrier's mass is the harmonic mean over directions.", "The distance to the next band is the least at one k-point, among the states within 0.1 eV of the edge.", "The remaining notes are on the crystal's structure and ground state.", "In a crystal of molecules, the gap in r²SCAN+rVV10 was typically 35 to 45% narrower than by G₀W₀ in our tests."], "structure": {"cell": {"a": 6.686, "b": 19.95, "c": 5.15, "beta": 97.53}, "sites": [["C", "4e", 0.0117, 0.1789, 0.2459], ["C", "4e", 0.0179, 0.5886, 0.8501], ["C", "4e", 0.1507, 0.0868, 0.5172], ["C", "4e", 0.156, 0.68, 0.1212], ["C", "4e", 0.1653, 0.1325, 0.3131], ["C", "4e", 0.1709, 0.6347, 0.9189], ["H", "4e", 0.0242, 0.2141, 0.0886], ["H", "4e", 0.0298, 0.5535, 0.692], ["H", "4e", 0.2746, 0.7164, 0.1754], ["H", "4e", 0.3023, 0.6345, 0.8164], ["N", "4e", 0.3009, 0.0022, 0.7566], ["N", "4e", 0.3067, 0.5371, 0.4158], ["N", "4e", 0.3137, 0.0423, 0.5788], ["N", "4e", 0.3393, 0.1278, 0.1871], ["N", "4e", 0.3647, 0.169, 0.018], ["N", "4e", 0.4092, 0.2031, 0.859]], "relaxed_in": "r²SCAN+rVV10", "starting_structure": "a measured one from the Crystallography Open Database"}, "values": {"electron_mass_mₑ": 5.7, "electron_masses_by_direction_mₑ": {"along b": 3.2, "at 7° from c": 5.5, "at 7° from the normal to the bc plane": 30}, "electron_density_of_states_mass_mₑ": 6.3, "effective_density_of_conduction_states_at_300_K_per_cm3": 4e+20, "conduction_bottom_at": "Γ", "distance_to_the_next_conduction_band_eV": 0.0, "hole_mass_mₑ": 4.6, "hole_masses_by_direction_mₑ": {"at 14° from a": 2.7, "at 14° from the normal to the ab plane": 5.1, "along b": 12}, "hole_density_of_states_mass_mₑ": 4.7, "effective_density_of_valence_states_at_300_K_per_cm3": 2.6e+20, "valence_top_at": "Γ", "distance_to_the_next_valence_band_eV": 0.0}, "ground_state": {"method": "r²SCAN+rVV10", "program": "dft", "energy_above_hull_meV_per_atom": 444, "magnetic_order": "none"}, "notes_on_the_results": {"notes": ["The interpolation failed our checks on a uniform k-mesh of 96 points, so these masses are from one of 216, with any finer points near the band edges."], "on_the_method": {"known_error": "We have no test on crystals of molecules or on bands as narrow as its electrons' and holes', whose masses depend strongly on the functional, and whose real carriers often hop as small polarons."}}, "run_times": {"this_property": ["r²SCAN+rVV10 single point with band energies, 12 runs (64 atoms, 16 k-points): from 12 s (bands at 1 k-point) to 3.5 min (bands at 468 k-points) on 16 vCPUs, summing to 19 min.", "BoltzTraP2, band interpolation and Boltzmann transport (64 atoms, 14 bands, 371 irreducible k-points): 6 s on 4 vCPUs (AMD EPYC).", "BoltzTraP2, band interpolation and Boltzmann transport (64 atoms, 14 bands, 1,444 irreducible k-points): 50 s on 32 vCPUs (AMD EPYC).", "Together these used 5.6 vCPU-hours."]}}